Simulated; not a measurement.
{"formula": "CrVO4", "space_group": "Imma", "property": "magnetic ground state among collinear orders", "method": {"name": "r²SCAN+U (U = 1 eV on Cr and 1 eV on V)", "program": "dft", "known_error": "On oxides and halides with a U in our tests, it told rightly whether a magnet has a net moment or is an antiferromagnet in 158 of 184, missed measured ordered moments by 0.3 μB on average, and gave an order to 10 of 11 that really have none. Its competing phases and elements may have used any of our builds. Put on one zero, their energies agreed within 0.13 meV per atom in nine of ten, but about one magnetic run in fifty ended in another state."}, "notes": ["The moments are spins alone, and a site's is that within a sphere whose radius is about 0.4 of its atom's shortest bond.", "In our tests on oxides, the gap in r²SCAN with a U missed measured ones by 0.5 eV on average, and was about as often too wide as too narrow."], "caution": "Some of these results are doubtful; see the notes after them.", "structure": {"cell": {"a": 6.103, "b": 5.983, "c": 6.648}, "sites": [["Cr", "4a", 0, 0, 0], ["V", "4e", 0, 0.25, 0.4523], ["O", "8h", 0, 0.0253, 0.299], ["O", "8i", 0.2088, 0.25, 0.9813]], "relaxed_in": "r²SCAN+U (U = 1 eV on Cr and 1 eV on V)", "starting_structure": "a calculated one from the Materials Project"}, "values": {"magnetic_order": "antiferromagnetic", "kind_of_order_is_decided_in_this_method": true, "net_moment_μB_per_formula_unit": 0.0, "site_moments_μB": {"Cr": [2.36, -2.36]}, "list_of_orders": [{"order": "the ground state's order (spins opposed in all of the Cr–Cr pairs at 3.01 Å, none at 4.51 Å and none at 6.08 Å)", "energy_meV_per_magnetic_atom": -2.8}, {"order": "parallel spins", "energy_meV_per_magnetic_atom": 0}, {"order": "spins opposed in half of the Cr–Cr pairs at 3.01 Å, half at 4.51 Å and all at 6.08 Å", "energy_meV_per_magnetic_atom": 0.2}, {"order": "spins opposed in all of the Cr–Cr pairs at 3.01 Å, half at 4.51 Å and all at 6.08 Å", "energy_meV_per_magnetic_atom": 0.7}]}, "ground_state": {"method": "r²SCAN+U", "program": "dft", "energy_above_hull_meV_per_atom": 41}, "notes_on_the_results": {"notes": ["By their coarse meshes of k-points, the list's energies can be several meV off.", "The crystal's relaxation moved far from the starting structure.", "The crystal lies 41 meV per atom above another structure of this formula, a measured one (COD 1537316) in space group Cmcm.", "Spins are opposed in all of the Cr–Cr pairs at 2.99 Å. The spins form alternating (010) layers, 3.0 Å apart.", "This is the lowest state found from 14 collinear starts. The list's distances and energies, per Cr, are from rougher runs with fewer k-points, on the structure relaxed from parallel spins. With the two compared states relaxed and with the full k-points, this state lies 3.9 meV per Cr below parallel spins. The list leaves out further states, from +0.8 up."]}}